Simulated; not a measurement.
{"formula": "NaCl", "space_group": "Fm-3m", "property": "the optical frequencies, with the atoms that move in each", "method": {"name": "lattice dynamics at Γ, starting from the crystal as relaxed in r²SCAN0", "program": "our DFT code", "run_in": "r²SCAN0", "as_run": ["Our DFT code calculated the vibrations at Γ by perturbation theory in r²SCAN0, for the relaxed crystal."], "in_general": "The harmonic frequencies at the zone centre of the primitive cell are calculated in the ground state's own method and magnetic order, for a metal or an insulator. They leave out the longitudinal shift, anharmonicity and the rest of the zone, so they can't show that a crystal is stable. Against 15 or more crystals' measurements, r²SCAN's and HSE06's highest frequency was typically 2 or 3% off, more if soft. Our DFT code gives the force constants, or VASP the forces on displaced atoms, from which our own scripts take them. The scripts impose the crystal's symmetry and the acoustic sum rule, and find the modes."}, "notes": ["Our DFT code calculated the vibrations at Γ by perturbation theory in r²SCAN0, for the relaxed crystal."], "values": {"lowest_optical_vibration_at_Γ_in_cm⁻¹": 173, "highest_vibration_at_Γ_without_the_longitudinal_shift_in_cm⁻¹": 173}, "structure": {"cell": {"a": 5.597}, "sites": [["Na", "4a", 0, 0, 0], ["Cl", "4b", 0.5, 0.5, 0.5]], "relaxed_in": "r²SCAN0", "starting_structure": "a measured one from the Crystallography Open Database"}, "notes_on_the_results": {"notes": ["Optical vibrations at Γ in cm⁻¹: 173 (×3). Its kinetic energy is 61% Na and 39% Cl. In a polar crystal these are the transverse frequencies.", "Each element's frequency in cm⁻¹, if one of its atoms moved in every primitive cell, all in step, with the other atoms held, as a root mean square over sites and directions: Na 135 and Cl 108. That leaves out the forces between an atom and its own copies, the nearest 4.0 Å away, so an atom that moved alone could be far faster. The root mean square of all the frequencies at Γ, with the three acoustic ones as zero, is 122 cm⁻¹."]}, "run_times": {"this_calculation": ["Our DFT code, r²SCAN0 DFPT Γ-point phonons with their ground state (2 atoms, 6×6×6 k-mesh): 14 s on 16 vCPUs (Intel Xeon)."]}}